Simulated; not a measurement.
{"step": "a step that breaks In19–O212, Zn25–F274, Zn43–O141, Zn58–O235, O83–H275 and Al191–O214 and forms In19–F274, Zn25–O83, Zn43–O235, Zn58–F274, O130–Al145, Al175–O214 and O212–H275, which the search gave in place of In–O + HF → In–F + H–O", "site": "one of the stack's own In–O bonds", "place": "2.0 Å into the amorphous InGaZn₄O₇ from interface 2, amorphous InGaZn₄O₇ over amorphous Al₂O₃", "stack": "amorphous Al₂O₃ on amorphous InGaZn₄O₇", "model": "The clean cell has 273 atoms and is 11.0 × 11.0 Å in the plane. It repeats 14 Å of amorphous InGaZn₄O₇ and 11 Å of amorphous Al₂O₃, with no vacuum. The periodic stack has 14 Å of amorphous InGaZn₄O₇ and 11 Å of amorphous Al₂O₃, with two abrupt interfaces and no hydrogen. Both glasses were melted and quenched together, with walls to keep their cations from mixing, on the learned potential NEP89, and then annealed on the learned potential PET-MAD, while a restraint kept the layers from polarising along the normal. This one was chosen from 10 that r²SCAN relaxed, by their energies, gaps, built-in fields and odd coordinations. r²SCAN aged it by keeping whichever of 490 local disturbances lowered it, and relaxed its atoms and its period at a fixed area. The disorder of so small a cell leaves a built-in field of about 0.6 V/nm in the amorphous Al₂O₃, in r²SCAN. It is one model of many possible local structures.", "method": "Plane-wave PAW DFT in our DFT code, with waves that fade out about a cutoff of 510 eV and end at 561, the one k-point (¼, ¼, ¼) and 0.01 eV of Gaussian smearing. A model of springs sketched routes for this step, with its possible partners and the sides from which they meet. PET-MAD and another learned potential followed those, and proposed 1 route. The meta-GGA r²SCAN took a single point at each one's top, and relaxed the ends of each, with all atoms free in a fixed lattice. It ran a climbing-image nudged elastic band of five inner images on 1 of them. The screened hybrid HSE06 then relaxed that route's ends and band again. The values in the double range-separated hybrid HISS are single points on HSE06's structures. The values in r²SCAN+rVV10 and the GGA RPBE are single points on r²SCAN's structures. The periodic images of each stage's fitted dipole are removed by this study's own model of layered dielectrics. Every functional's start, top and end were solved with a search for lower electronic states. This is one step at one site of one model, and another mechanism can be lower. The energies have no vibrations, tunnelling or temperature.", "known_errors": "Against 10 measured activation energies of H₂'s reaction with dangling bonds and of the H's loss, with zero-point terms, HSE06 was 0.35 eV off on average (16% of their size). That missed our marks, but beat predicting no change between like cases. The others' mean misses were: HISS 0.36 eV (17%), r²SCAN 0.39 eV (18%). At the Si and Ge of a channel, its barriers counted from H₂ in the gas were on average 0.33 eV too low (21%), and its energies to free an H atom 0.48 eV too high (18%). Some of the measured barriers count from H₂ dissolved in the oxide, which could move that first error by 0.1 eV (6%) either way. Those are all in Si, SiGe, SiC or SiO₂, and no other material's, passivant's or step's energy was checked. In 162 cases drawn at random, a wider search from another seed found a top over 0.1 eV lower in r²SCAN for 11, by up to 1.05 eV (65% of its barrier). In 124 cases, VASP's r²SCAN barrier on the same structures differed by 0.01 eV on average (0.9%).", "notes": ["The path was begun for the named step, so a more direct one between these ends can be much lower.", "In HSE06 and r²SCAN the step between the relaxed ends differs from its name, as O83–H275 also breaks and F274–H275 is parted at both ends.", "The two paths differ in whether In16–O71 and In16–F274 change, so some of the functionals' spread may come from that."], "conventions": "The reaction energy is the end's less the start's. Each is this route's own local minimum, with the reactants or the products side by side, and their lowest form can lie well under it. Atoms keep their numbers in the clean stack, but for added ones and the site's own H, which follow those, and z runs across the layers. Each near atom is given in one periodic image, so a bond may cross the cell's edge. An IAO charge is an atom's charge in our DFT code's intrinsic atomic orbitals.", "bonds_in_HSE06": {"broken": ["In19–O212", "Zn25–F274", "Zn43–O141", "Zn58–O235", "O83–H275", "Al191–O214"], "formed": ["In19–F274", "Zn25–O83", "Zn43–O235", "Zn58–F274", "O130–Al145", "Al175–O214", "O212–H275"]}, "barrier_eV": {"HSE06": 0.51, "HISS": 0.67, "r²SCAN": 0.46, "r²SCAN+rVV10": 0.43, "RPBE": 0.21}, "reverse_barrier_eV": {"HSE06": 1.18, "HISS": 1.47, "r²SCAN": 0.99, "r²SCAN+rVV10": 0.94, "RPBE": 0.56}, "reaction_energy_eV": {"HSE06": -0.67, "HISS": -0.8, "r²SCAN": -0.53, "r²SCAN+rVV10": -0.51, "RPBE": -0.34}, "eV over the neutral site alone and HF in the gas": {"start": {"HSE06": 0.11, "HISS": -0.11, "r²SCAN": -0.15, "r²SCAN+rVV10": -0.34, "RPBE": 0.96}, "top": {"HSE06": 0.62, "HISS": 0.56, "r²SCAN": 0.31, "r²SCAN+rVV10": 0.09, "RPBE": 1.18}, "end": {"HSE06": -0.55, "HISS": -0.91, "r²SCAN": -0.67, "r²SCAN+rVV10": -0.84, "RPBE": 0.62}}, "agreement_of_the_functionals": {"spread_of_the_barrier": "0.46 eV, or 90% of HSE06's barrier", "all_give_the_reaction_energy_one_sign": true}, "paths": {"HSE06": {"distance_along_it_angstrom": [0.0, 1.68, 3.08, 4.62, 6.15, 7.79, 9.37], "uncorrected_energy_eV": [0.0, 0.5, -0.18, -0.08, -0.39, -0.36, -0.67], "lengths_angstrom": {"In19–O212": [2.28, 2.32, 2.81, 3.31, 3.74, 3.73, 3.94], "In19–F274": [4.17, 3.89, 3.88, 2.84, 2.14, 2.13, 2.13], "Zn25–O83": [2.98, 2.11, 2.11, 2.01, 1.99, 1.98, 1.99], "Zn25–F274": [1.97, 2.33, 2.1, 2.99, 3.76, 3.74, 3.79], "Zn43–O141": [2.15, 2.14, 2.16, 2.23, 2.42, 2.42, 2.85], "Zn43–O235": [2.52, 2.61, 2.64, 2.47, 2.15, 2.11, 2.02], "Zn58–O235": [2.09, 2.06, 2.09, 2.21, 2.44, 2.59, 2.71], "Zn58–F274": [3.14, 2.52, 2.49, 2.18, 2.12, 2.07, 2.05], "O83–H275": [1.0, 1.7, 2.58, 2.65, 2.72, 3.67, 3.95], "O130–Al145": [2.97, 2.94, 2.41, 2.1, 2.05, 2.06, 1.99], "Al175–O214": [2.83, 2.84, 2.27, 2.05, 2.0, 1.99, 1.97], "Al191–O214": [2.03, 2.01, 2.14, 2.28, 2.34, 2.37, 2.4], "O212–H275": [2.57, 1.87, 1.01, 0.99, 0.98, 0.96, 0.99], "F274–H275": [1.41, 0.96, 1.45, 1.44, 1.44, 2.61, 3.45]}}, "r²SCAN": {"distance_along_it_angstrom": [0.0, 1.57, 2.98, 4.57, 6.01, 7.5, 9.06], "uncorrected_energy_eV": [0.0, 0.45, -0.17, -0.04, -0.24, -0.24, -0.53], "lengths_angstrom": {"In16–O71": [2.46, 2.47, 2.56, 2.81, 2.87, 2.9, 2.88], "In16–F274": [3.68, 3.59, 3.2, 2.28, 2.36, 2.29, 2.39], "In19–O212": [2.26, 2.3, 2.75, 3.25, 3.71, 3.69, 3.87], "In19–F274": [4.16, 3.88, 3.85, 2.73, 2.15, 2.15, 2.14], "Zn25–O83": [2.87, 2.08, 2.09, 1.99, 1.98, 1.97, 1.97], "Zn25–F274": [1.99, 2.34, 2.11, 3.06, 3.73, 3.7, 3.73], "Zn43–O141": [2.16, 2.15, 2.18, 2.26, 2.45, 2.44, 2.83], "Zn43–O235": [2.54, 2.61, 2.6, 2.4, 2.14, 2.11, 2.03], "Zn58–O235": [2.08, 2.06, 2.09, 2.22, 2.45, 2.58, 2.68], "Zn58–F274": [3.09, 2.51, 2.48, 2.18, 2.12, 2.07, 2.06], "O83–H275": [1.0, 1.72, 2.58, 2.65, 2.78, 3.66, 3.96], "O130–Al145": [2.99, 2.96, 2.43, 2.12, 2.06, 2.07, 2.0], "Al175–O214": [2.84, 2.86, 2.29, 2.07, 2.0, 2.0, 1.98], "Al191–O214": [2.03, 2.02, 2.14, 2.28, 2.35, 2.37, 2.41], "O212–H275": [2.53, 1.87, 1.01, 1.0, 0.98, 0.96, 0.99], "F274–H275": [1.43, 0.97, 1.46, 1.44, 1.46, 2.61, 3.45]}}}, "hydrogen's_vibrations_in_r²SCAN": {"moving_atoms_with_all_others_held": ["H275"], "harmonic_modes_per_cm": {"start": [1000, 1242, 2846], "top": ["593i", 975, 3006], "end": [822, 1350, 3083]}, "zero_point_energy_to_add_eV": {"barrier": {"H": -0.069, "D": -0.049}, "reverse_barrier": {"H": -0.079, "D": -0.056}, "reaction_energy": {"H": 0.01, "D": 0.007}}}, "rates": {"about": "Estimates as (kT/h) exp(−barrier/kT), with any zero-point term above, and with no entropy or tunnelling. They are for atoms that already lie as at that end, so the supply of a reactant isn't in them. A barrier under 0.15 eV has none, nor has a path with no top between its ends, or an end that is held or that lies over a dip. The isotope ratio is from the harmonic partition functions of the modes above. An error of 0.1 eV is a factor of 18 at 125 °C, and of 6 at 400 °C.", "forward at 125 °C": {"log10_per_second": {"HSE06": 7.3, "HISS": 5.3, "r²SCAN": 8.0, "r²SCAN+rVV10": 8.3}, "spread_in_decades": 3.0, "rate_over_that_with_D_for_every_moving_H": 1.8}, "forward at 400 °C": {"log10_per_second": {"HSE06": 9.8, "HISS": 8.6, "r²SCAN": 10.2, "r²SCAN+rVV10": 10.4}, "spread_in_decades": 1.8, "rate_over_that_with_D_for_every_moving_H": 1.5}, "reverse at 125 °C": {"log10_per_second": {"HSE06": -1.0, "HISS": -4.7, "r²SCAN": 1.4, "r²SCAN+rVV10": 2.0, "RPBE": 6.8}, "spread_in_decades": 11.5, "rate_over_that_with_D_for_every_moving_H": 2.1}, "reverse at 400 °C": {"log10_per_second": {"HSE06": 4.9, "HISS": 2.7, "r²SCAN": 6.3, "r²SCAN+rVV10": 6.7, "RPBE": 9.5}, "spread_in_decades": 6.8, "rate_over_that_with_D_for_every_moving_H": 1.7}}, "electrons_in_HSE06": {"gap of amorphous InGaZn₄O₇, eV": 2.47, "start": {"iao_charges": {"F274": -0.7, "H275": 0.37, "In19": 1.16, "O212": -0.86}}, "top": {"iao_charges": {"F274": -0.5, "H275": 0.43, "In19": 1.16, "O212": -0.87}}, "end": {"iao_charges": {"F274": -0.6, "H275": 0.36, "In19": 1.17, "O212": -0.77}}}, "ends_in_HSE06": {"start": [{"atom": "F274", "bonds_angstrom": {"Zn25": 1.973}}, {"atom": "H275", "bonds_angstrom": {"O83": 1.002}}, {"atom": "In19", "bonds_angstrom": {"O97": 2.167, "O69": 2.175, "O120": 2.178, "O271": 2.192, "O113": 2.243, "O212": 2.285}}, {"atom": "O212", "bonds_angstrom": {"Al175": 1.777, "Ga7": 1.838, "In19": 2.285}, "bond_angles_degrees": [116.2, 117.9, 125.5]}], "end": [{"atom": "F274", "bonds_angstrom": {"Zn58": 2.052, "In19": 2.128}, "bond_angles_degrees": [95.7]}, {"atom": "H275", "bonds_angstrom": {"O212": 0.989}}, {"atom": "In19", "bonds_angstrom": {"O120": 2.065, "F274": 2.128, "O271": 2.142, "O97": 2.16, "O69": 2.162, "O113": 2.282}}, {"atom": "O212", "bonds_angstrom": {"H275": 0.989, "Ga7": 1.859, "Al175": 1.888}, "bond_angles_degrees": [98.0, 101.4, 158.8]}]}, "near_atoms_in_HSE06_angstrom": {"start": {"H275": [-0.33, -0.25, 1.04], "F274": [-0.93, -0.09, -0.23], "O83": [0.07, -0.62, 1.88], "O212": [1.54, -1.15, -0.5], "Ga7": [0.72, -2.12, 0.84], "Zn25": [-2.64, -0.06, 0.76], "In16": [1.0, 1.06, 2.6], "Zn58": [1.0, 1.47, -2.14], "Al175": [1.07, -1.56, -2.16], "Zn50": [-1.2, 2.75, 0.33], "O242": [0.42, -0.17, -2.93], "Zn29": [-1.88, -1.39, -1.89], "O67": [-2.88, 1.74, -0.12], "In19": [3.21, 0.29, 0.09], "O97": [2.37, 1.98, 1.16], "O124": [-3.27, -1.45, -0.44], "O130": [-0.38, -2.58, -2.19], "O80": [-0.76, -3.24, 0.86], "O205": [-2.23, 0.33, -2.68], "O113": [2.95, 0.98, -2.02], "O271": [3.22, -0.35, 2.19], "O72": [2.05, -2.97, 1.7], "O235": [-0.27, 2.21, -3.63], "O68": [2.48, -2.5, -2.68], "Zn43": [-0.27, 4.04, -1.9], "O69": [4.34, -1.56, -0.12], "Zn37": [-0.15, -5.07, 0.39], "Al187": [-0.44, -4.31, -2.73], "O141": [0.65, -5.06, -1.45], "O120": [5.23, 1.07, -0.16], "O214": [1.41, -1.73, -4.96], "Al145": [-0.21, -2.55, -5.15], "Al191": [2.5, -3.33, -4.37], "Zn26": [2.53, -5.27, -1.87]}, "top, those over 0.1 Å from the start": {"H275": [0.0, 0.0, 0.0], "F274": [-0.6, 0.39, -0.64], "O83": [-0.25, -0.49, 1.61], "O212": [1.44, -1.1, -0.47], "Ga7": [0.59, -2.04, 0.91], "Zn25": [-2.22, -0.1, 0.97], "In16": [0.93, 0.96, 2.52], "O242": [0.5, -0.16, -3.0], "Zn29": [-1.97, -1.5, -2.01], "O67": [-2.78, 1.64, -0.07], "O124": [-3.09, -1.34, -0.36], "O271": [3.07, -0.36, 2.18], "O72": [1.96, -2.93, 1.69]}, "end, those over 0.1 Å from the start": {"H275": [0.87, -3.11, -1.05], "F274": [1.5, 0.11, -0.01], "O83": [-0.35, -0.47, 1.63], "O212": [0.87, -2.13, -0.94], "Ga7": [0.44, -1.97, 0.87], "Zn25": [-2.16, -0.08, 0.93], "In16": [1.1, 0.98, 2.21], "Zn58": [1.27, 1.24, -1.71], "Al175": [1.03, -1.66, -2.76], "Zn50": [-1.11, 2.88, 0.34], "O242": [0.4, -0.06, -2.76], "Zn29": [-1.96, -1.56, -2.16], "O67": [-2.58, 1.62, -0.09], "In19": [3.59, 0.48, 0.2], "O97": [2.61, 2.17, 1.14], "O124": [-2.95, -1.41, -0.44], "O130": [-0.52, -2.57, -3.01], "O80": [-0.88, -3.31, 0.96], "O113": [3.22, 1.04, -1.98], "O271": [3.22, -0.25, 2.18], "O72": [1.89, -2.7, 1.68], "O68": [2.59, -2.51, -2.79], "Zn43": [-0.08, 3.64, -2.23], "Al187": [-0.42, -4.39, -2.85], "O141": [0.69, -4.73, -1.45], "O120": [5.59, 0.92, -0.07], "O214": [1.24, -1.59, -4.71], "Al145": [-0.32, -2.52, -4.99], "Al191": [2.64, -3.5, -4.36]}}, "run_times": ["r²SCAN relaxation in our DFT code (273 atoms): 41 s on 16 vCPUs (AMD EPYC).", "r²SCAN single point with a search for lower states in our DFT code, 4 runs (273 to 275 atoms): 156 to 322 s each on 16 vCPUs (AMD EPYC, Intel Xeon).", "sketches of the reaction's routes from a model of springs: 5 s on 2 vCPUs (AMD EPYC).", "searches for saddles and their ends with a learned potential, and not DFT (275 atoms): 25 s on one shared H100.", "search of the reaction's routes with the learned potential PET-MAD (275 atoms): 606 s on 16 vCPUs (AMD EPYC).", "r²SCAN single point in our DFT code (275 atoms): 110 s on 16 vCPUs (Intel Xeon).", "r²SCAN relaxation of a reaction's end in our DFT code, 2 runs (275 atoms): 264 to 459 s each on 16 vCPUs (Intel Xeon).", "r²SCAN elastic band in our DFT code (275 atoms): 1,090 s on 16 vCPUs (Intel Xeon).", "HSE06 relaxation in our DFT code (273 atoms): 400 s on 16 vCPUs (AMD EPYC).", "HSE06 single point with a search for lower states in our DFT code (273 atoms): 607 s on 32 vCPUs (AMD EPYC).", "HSE06 relaxation of a reaction's end in our DFT code (275 atoms): 17 s on one H200.", "HSE06 relaxation of a reaction's end in our DFT code (275 atoms): 656 s on 16 vCPUs (Intel Xeon).", "HSE06 elastic band in our DFT code (275 atoms): 86 s on one H200.", "HSE06 single point with a search for lower states in our DFT code, 3 runs (275 atoms): 37 to 38 s each on one H200.", "HISS single point with a search for lower states in our DFT code, 3 runs (275 atoms): 53 to 57 s each on one H200.", "HISS single point with a search for lower states in our DFT code (273 atoms): 625 s on 32 vCPUs (AMD EPYC).", "RPBE single point with a search for lower states in our DFT code, 4 runs (273 to 275 atoms): 95 to 190 s each on 16 vCPUs (AMD EPYC, Intel Xeon).", "r²SCAN+rVV10 single point with a search for lower states in our DFT code, 4 runs (273 to 275 atoms): 172 to 209 s each on 16 vCPUs (AMD EPYC, Intel Xeon).", "r²SCAN displacements of hydrogen in our DFT code, 3 runs (275 atoms): 148 to 191 s each on 16 vCPUs (AMD EPYC)."]}